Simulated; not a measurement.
{"formula": "GaAl3P4", "space_group": "P-43m", "property": "a dopant's or impurity's charge states, levels and formation energy", "of": {"defect": "interstitial F"}, "series": ["Guests between the atoms in GaAl3P4 (P-43m)", "F between the atoms in different crystals"], "results": {"r²SCAN": {"method": {"name": "r²SCAN supercell at one k-point, searched from several starting structures in PBEsol, corrected for its size, and set against HSE06's band edges, with the energies of the states that are stable or nearly so from a larger supercell of 96 atoms", "program": "VASP 6.6.1 for the supercells and the alignment of the band edges, and our DFT code for the host's permittivities, gap in HSE06 and competing phases, with our own scripts for the search, the relaxations and the size correction", "known_error": "As it's run here, against 10 measured levels of interstitials (all in Si or Ge), this method was 0.08 eV off on average, or 7% of the gap (18% at worst), where guessing mid-gap is 27% off. Any that it didn't find in the gap (2) count as at its edge. That passed our mark. The tests of the method as it's run here weren't blind: the calculation, and our rules for which values count, were refined after results on those cases had been seen, though nothing was fitted to them. Formation energies were checked only for 8 interstitial 3d metals in Si, and were 0.43 eV (16%) from measured ones on average, and mostly too low.", "formation_energies": "They are VASP's, all raised by 0.05 eV, which is our DFT code's difference from it on single points at a charge of −1, each with its own elements. That is because VASP's PAW files here are lighter."}, "values": {"host_band_gap_in_HSE06_eV": 2.31, "stable_charges": [1, -1], "transition_levels": [{"charges": "+1/-1", "above_valence_band_eV": 0.47, "below_conduction_band_eV": 1.84}], "formation_energy_with_fermi_level_at_valence_band_top_eV": {"+1": 2.32, "-1": 3.26}, "formation_energy_with_fermi_level_in_mid_gap_eV": 2.1, "growth_for_these_energies": {"favours_the_defect": "most", "chemical_potentials_from_elements_at_0_K_eV": {"F": -4.67}, "in_equilibrium_with": ["elemental P", "solid AlP from the Materials Project", "solid AlF₃ from the Materials Project"]}}, "bader_charges": {"method": "Bader's partition of r²SCAN's density in our DFT code, on VASP's structures and spins, in units of e. They are usually much smaller than formal charges.", "by_the_cell's_charge": {"+1": {"guest": -0.91, "nearest_neighbours": [{"element": "Al", "count": 1, "mean_charge": 2.28, "in_the_perfect_crystal": 2.21}, {"element": "P", "count": 1, "mean_charge": -0.56, "in_the_perfect_crystal": -1.89}]}, "−1": {"guest": -0.98, "nearest_neighbours": [{"element": "Al", "count": 3, "mean_charge": 2.26, "in_the_perfect_crystal": 2.21}]}}}, "second_code": {"method": "Our DFT code repeated the stable states in r²SCAN as single points on VASP's structures and spins, with its own PAW files and its own energies of the elements. It then searched each for a lower electronic state, with the spin free and the atoms held. The structures, the band edges, any change in a larger supercell and any hydrogen-like estimate are taken from the first calculation, so those aren't checked.", "levels_above_valence_band": {"(+1/−1)": {"VASP_eV": 0.47, "dft_eV": 0.47, "difference_as_percent_of_the_gap": 0.0}}, "formation_energy_from_the_elements_in_mid_gap": {"VASP_eV": -2.62, "dft_eV": -2.57, "difference_as_percent": 2.0}, "search_by_charge": {"+1": "It found no state more than 0.05 eV lower.", "−1": "It found no state more than 0.05 eV lower."}}}, "HSE06": {"method": {"name": "HSE06 supercell at one k-point, with the atoms relaxed from where r²SCAN left them after a search in PBEsol, and corrected for its size, with r²SCAN's changes of energy in a larger supercell of 96 atoms", "program": "Our DFT code, after the semilocal runs in VASP 6.6.1, with our own scripts for the search, the relaxations and the size correction", "known_error": "As it's run here, against 9 measured levels of interstitials (all in Si or Ge), this method was 0.13 eV off on average, or 12% of the gap (28% at worst), where guessing mid-gap is 26% off. Any that it didn't find in the gap (2) count as at its edge. That missed our pass mark, since it lacked over a fifth of the levels. It gave no value for 1 more. The tests of the method as it's run here weren't blind: the calculation, and our rules for which values count, were refined after results on those cases had been seen, though nothing was fitted to them."}, "values": {"host_band_gap_eV": 2.31, "stable_charges": [1, -1], "transition_levels": [{"charges": "+1/-1", "above_valence_band_eV": 0.52, "below_conduction_band_eV": 1.79}]}}, "DD-RSH-CAM": {"method": {"name": "DD-RSH-CAM supercell at one k-point, with the atoms relaxed from where r²SCAN left them after a search in PBEsol, and corrected for its size, with r²SCAN's changes of energy in a larger supercell of 96 atoms", "program": "Our DFT code, after the semilocal runs in VASP 6.6.1, with our own scripts for the search, the relaxations and the size correction", "known_error": "As it's run here, against 9 measured levels of interstitials (all in Si or Ge), this method was 0.23 eV off on average, or 20% of the gap (54% at worst), and mostly too high, where guessing mid-gap is 26% off. Any that it didn't find in the gap (2) count as at its edge. That missed our pass mark, since it lacked over a fifth of the levels. It gave no value for 1 more. The tests of the method as it's run here weren't blind: the calculation, and our rules for which values count, were refined after results on those cases had been seen, though nothing was fitted to them."}, "values": {"host_band_gap_eV": 2.46, "stable_charges": [1, -1], "transition_levels": [{"charges": "+1/-1", "above_valence_band_eV": 0.65, "below_conduction_band_eV": 1.81}]}}}, "agreement": "The functionals r²SCAN, HSE06 and DD-RSH-CAM agree that this defect can turn positive (a donor level) or negative (an acceptor level), and that it is stable at a charge of +1 and −1. A level counts here however deep it is, and needn't dope the crystal. The one level that can be compared is (+1/−1): r²SCAN, HSE06 and DD-RSH-CAM put it 20%, 23% and 26% of the way up their gaps, and differ by 6% of the gap. These results aren't independent: the hybrids start from r²SCAN's structures and spins, or from each other's, and try no other charge, and r²SCAN takes HSE06's band edges.", "formation_energy_from_the_elements_in_mid_gap": {"about": "The guest comes from its element at 0 K, and any atom that it replaces returns to its own, so no compound limits their chemical potentials. The Fermi level is in the middle of HSE06's gap, and each method has its own lowest charge there. The elements have r²SCAN's structures and magnetic orders in each method, but for weak moments and moves worth under 0.05 eV, and any change that r²SCAN found in a larger supercell is added in each. Unless it's noted otherwise, the r²SCAN and rev-vdW-DF2 values are VASP's, shifted by our DFT code's difference from it on single points in r²SCAN. The HSE06 value comes from the same code and supercells as its levels, with no dispersion forces. The rev-vdW-DF2 value comes from single points in VASP on r²SCAN's structures and spins, at each charge within 0.5 eV of the lowest in r²SCAN. HSE06's and rev-vdW-DF2's formation energies haven't been checked against measurements.", "r²SCAN": {"program": "VASP, shifted towards our DFT code", "charge": -1, "energy_eV": -2.57}, "HSE06": {"program": "our DFT code", "charge": -1, "energy_eV": -2.37, "by_charge_with_fermi_level_at_valence_band_top_eV": {"+1": -2.26, "−1": -1.22}}, "rev-vdW-DF2": {"program": "VASP, shifted towards our DFT code", "charge": -1, "energy_eV": -2.6}, "agreement": {"on_the_sign": "they agree", "spread_eV": 0.23, "spread_as_percent_of_the_mean_size": 9}}, "explaining_quantities": {"about": "These are for the first supercell, and the charges that came out stable, except those whose energy is only an estimate. Each functional relaxes from the last one's structure, and stops once it's predicted to gain under 8 meV more (16 in r²SCAN, after its first step), so distances may be a few hundredths of an Å off its own minimum, or still the last one's. One k-point can split bonds that should be equal, by as much as 6% for a soft centre in a narrow gap, and so a splitting of that size doesn't show a real distortion. A guest's move off its site may be false too. Orbitals are Kohn–Sham ones at the supercell's one k-point, which misses the band edges, and count from that functional's own valence-band top with no correction for the cell's charge, so they aren't transition levels. The nearest atoms needn't all be bonded.", "host_band_edges_on_r²SCAN's_structure_with_the_mean_potentials_aligned": {"r²SCAN": {"valence_band_top_eV": 0.0, "conduction_band_bottom_eV": 1.94}, "HSE06": {"valence_band_top_eV": -0.29, "conduction_band_bottom_eV": 2.02}}, "host_static_permittivity_in_r²SCAN_principal_values": [10.0, 10.0, 10.0], "r²SCAN": {"moments_and_shares": "within VASP's atomic spheres", "by_charge": {"+1": {"no_atom_moved_in_this_functional": true, "nearest_atoms_Å": {"P": [1.77, 3.03], "Al": [1.81, 3.0]}, "largest_move_of_a_host_atom_Å": 0.63, "the_cell's_moment_μB": 0, "highest_filled_orbital": {"eV": -0.59, "percent_on_the_guest": 0}, "lowest_empty_orbital": {"eV": 1.75, "percent_on_the_guest": 14}}, "-1": {"no_atom_moved_in_this_functional": true, "nearest_atoms_Å": {"Al": [2.06, 2.07, 2.08], "Ga": [2.69]}, "largest_move_of_a_host_atom_Å": 0.23, "the_cell's_moment_μB": 0, "highest_filled_orbital": {"eV": -0.37, "percent_on_the_guest": 1}, "lowest_empty_orbital": {"eV": 2.43, "percent_on_the_guest": 0}}}}, "HSE06": {"moments_and_shares": "Hirshfeld's and Voronoi's, in our DFT code", "by_charge": {"+1": {"nearest_atoms_Å": {"P": [1.75, 3.03], "Al": [1.8, 3.0]}, "largest_move_of_a_host_atom_Å": 0.62, "the_cell's_moment_μB": 0, "highest_filled_orbital": {"eV": -0.63, "percent_on_the_guest": 0}, "lowest_empty_orbital": {"eV": 2.32, "percent_on_the_guest": 10}}, "-1": {"no_atom_moved_in_this_functional": true, "nearest_atoms_Å": {"Al": [2.06, 2.07, 2.08], "Ga": [2.69]}, "largest_move_of_a_host_atom_Å": 0.23, "the_cell's_moment_μB": 0, "highest_filled_orbital": {"eV": -0.41, "percent_on_the_guest": 1}, "lowest_empty_orbital": {"eV": 2.83, "percent_on_the_guest": 0}}}}, "DD-RSH-CAM": {"moments_and_shares": "Hirshfeld's and Voronoi's, in our DFT code", "by_charge": {"+1": {"nearest_atoms_Å": {"P": [1.7, 3.03], "Al": [1.76, 3.01]}, "largest_move_of_a_host_atom_Å": 0.58, "the_cell's_moment_μB": 0, "highest_filled_orbital": {"eV": -0.63, "percent_on_the_guest": 0}, "lowest_empty_orbital": {"eV": 2.62, "percent_on_the_guest": 9}}, "-1": {"nearest_atoms_Å": {"Al": [2.06, 2.06, 2.07], "Ga": [2.69]}, "largest_move_of_a_host_atom_Å": 0.24, "the_cell's_moment_μB": 0, "highest_filled_orbital": {"eV": -0.41, "percent_on_the_guest": 0}, "lowest_empty_orbital": {"eV": 3.01, "percent_on_the_guest": 0}}}}}, "structure": {"host": {"relaxed_in": "r²SCAN", "relaxed_by": "our DFT code", "cell": {"a": 5.473}, "sites": [["Ga", "1a", 0, 0, 0], ["Al", "3c", 0, 0.5, 0.5], ["P", "4e", 0.2502, 0.2502, 0.2502]], "starting_structure": "an ordered model of a disordered alloy, made by putting other elements into a structure from the Materials Project or the Crystallography Open Database and relaxing it with the learned potential PET-OMat"}, "defect_in_r²SCAN": {"supercell_vectors_Å": [[-5.473, -5.473, 5.473], [-5.473, 5.473, 5.473], [-5.473, 0.0, -10.945]], "the_16_nearest_atoms_from_the_guest_by_charge_Å": {"+1": [["P", -0.85, 0.99, -1.19], ["Al", 1.18, -1.06, 0.86], ["Al", -2.02, 2.15, 0.54], ["P", -0.49, -2.22, 2.01], ["P", 2.32, 0.62, 1.98], ["Ga", -1.98, -0.77, -2.32], ["Al", 0.94, 2.11, -2.31], ["P", 2.31, -2.18, -0.85], ["P", -3.23, 0.62, 1.89], ["Ga", -1.85, -0.75, 3.27], ["P", -0.49, 3.34, 1.88], ["Al", 0.86, 1.98, 3.28], ["P", -3.21, -2.1, -0.82], ["Al", -1.83, -3.49, 0.53], ["P", 2.25, 3.36, -0.82], ["P", -0.48, -2.1, -3.56]], "-1": [["Al", 1.35, 1.1, 1.1], ["Al", -1.11, -1.36, 1.1], ["Al", -1.11, 1.11, -1.36], ["Ga", 1.56, -1.55, -1.55], ["P", -2.73, -0.17, -0.17], ["P", 0.17, -0.17, 2.73], ["P", 0.18, 2.74, -0.18], ["P", 0.17, -2.92, -0.17], ["P", 0.18, -0.15, -2.92], ["P", 2.93, -0.16, -0.17], ["Al", -3.99, 1.23, 1.21], ["Al", -1.21, 4.0, 1.21], ["Al", -1.2, 1.24, 4.0], ["P", -2.54, 2.55, 2.55], ["P", 2.82, 2.51, 2.52], ["P", -2.52, -2.82, 2.51]]}}}, "notes": {"on all the methods": ["Charges from +1 to −1 were calculated, in a supercell of 48 atoms whose images lie 9.5 Å apart. There, at one mean-value k-point, away from Γ, VASP relaxed 62 defect structures with PBEsol, and then, with r²SCAN, the best at each charge that the defect held. A relaxation stops, often at its first step in the second functional, once it is predicted to gain under 4 meV more in the first or 8 meV in the second (16 after its first step), and that gain is counted. One that runs out of steps may have up to 50 meV left. The size correction (after Kumagai and Oba) uses a static permittivity of 10.0. Of the structures in PBEsol, 40 began from random places, at charges of +1 and −1, and one of these came to no usable end. An earlier best structure at each such charge was also relaxed further in PBEsol, towards a tolerance of 0.2 meV. Where PBEsol left other forms near the best there, the lowest few were relaxed in r²SCAN too. Last, four in PBEsol began from the best structure of a nearby charge. That stage found no clearly lower state that is counted. Since the first supercell's size can decide between close structures, three more of them, at a charge of +1, were relaxed in r²SCAN in a larger one too. No clearly lower state came of that.", "Only its likeliest places and some random ones were calculated, so a lower one may have been missed.", "A guest that takes a host atom's site, and leaves that atom between the others, can count as this defect too, but the search often misses such forms. The values aren't compared with those of the two as separate defects, which may cost less.", "Only the nearest neighbours are listed, so longer bonds may be left out.", "Every value leaves out spin–orbit coupling, which in r²SCAN narrows the host's gap by 0.02 eV (1%).", "The host was relaxed with its symmetry kept. On a coarser k-mesh that both codes took, VASP's gap with the supercell's PAW files differs from our DFT code's in HSE06 by +0.003 eV (+0.1%), and in DD-RSH-CAM by +0.009 eV (+0.4%).", "DD-RSH-CAM's share of exact exchange comes from the electronic permittivity in r²SCAN, and wasn't made self-consistent. Fitted to the screening in the random-phase approximation on r²SCAN's bands, its inverse range is 1.24 Å⁻¹.", "The search can still miss a lower structure. In 91 settled defects of a random sample, twelve further random starting structures at each charge that they held lowered the least energy at some Fermi level by over 0.1 eV in 11, in r²SCAN's first supercell. The median of those falls was 0.4 eV (17% of the gap), and the largest 1.9 eV. Counting unstable charges too, 27 of 424 states fell by over 0.1 eV. This record's search had one more round than was tested there, and how often that still misses a structure wasn't measured.", "To scale any error here, 0.1 eV is 4.3% of this crystal's gap in HSE06. The tests and other runs of ours that the methods' notes cite mostly used earlier builds of the programs."], "on r²SCAN": ["Aligned by the mean electrostatic potential, HSE06's valence-band top lies 0.29 eV below r²SCAN's, and its conduction-band bottom 0.08 eV above r²SCAN's, whose gap is 1.94 eV with the supercell's settings. Unless it is said below, a deep level stays put while those edges move, so its depth changes by that edge's shift.", "With r²SCAN, VASP also relaxed the states that are stable or nearly so in a larger supercell, of 96 atoms whose images lie 13.4 Å apart, and corrected them likewise. That changed their energies by +0.08 eV at +1, +0.06 eV at 0 and +0.03 eV at −1. The results include those changes, while the structures are the first cell's. Any other charge takes the change of the nearest one that was repeated. Counting from the valence-band top, the first cell alone gave (+1/−1) at 0.49 eV.", "The level (+1/−1) takes more than one electron at once (negative U), and there the charge 0 lies 0.35 eV higher by a hydrogen-like estimate.", "At a charge of −1, it has 3 Al at 2.07 Å. At a charge of +1, it has 1 P at 1.77 Å and 1 Al at 1.81 Å.", "These energies put the crystal 3 meV per atom above its competing phases of other formulas, which is within the functional's error, so it is taken as level with them, which narrows the chemical potentials' range or fixes them. From its element at 0 K, whatever else that would form, it costs 4.67 eV less.", "F₂ is taken as no richer than at 1000 K and 1 bar, and all else is at 0 K.", "The chemical potentials rest on energies at 0 K in r²SCAN, by our DFT code, of the elements, the host and any competing phases, each relaxed within its symmetry and searched for lower magnetic states in small cells. Those phases were picked from lists of known and predicted crystals by earlier calculations and learned potentials' estimates, so one may have been missed. Unmeasured cells that seem to be only the host with a little of the guest weren't counted."], "on HSE06": ["Our DFT code then relaxed the perfect cell and three of the defect's structures in HSE06, on the same lattice. The perfect cell's atoms hardly moved. The valence-band top and the gap of 2.31 eV are HSE06's by our DFT code for the crystal's own cell, whose atoms were relaxed likewise, but on a k-mesh and with its symmetry kept. That hardly changed the gap.", "At each structure's end our DFT code searched for a lower electronic state, with the net spin free. The atoms were held in that search, so it can miss a state that is lower only once they have moved. For the states that count it found none more than 0.03 eV lower.", "With r²SCAN, VASP also relaxed the states that are stable or nearly so in a larger supercell, of 96 atoms whose images lie 13.4 Å apart, and corrected them likewise. That changed their energies by +0.08 eV at +1, +0.06 eV at 0 and +0.03 eV at −1. HSE06 wasn't run in that cell, and its energies at those charges are given the same changes. Any other charge takes the change of the nearest one that was repeated.", "As the Fermi level rises through the gap, the defect's charge goes from +1 to −1. (+1/−1) lies 0.52 eV above the valence-band top and 1.79 eV below the conduction-band bottom. It takes more than one electron at once (negative U), and there the charge 0 lies 0.40 eV higher by a hydrogen-like estimate.", "Counting from the valence-band top, the study from r²SCAN's energies, in the same gap, has (+1/−1) at 0.47 eV.", "At a charge of −1, it has 3 Al at 2.07 Å. At a charge of +1, it has 1 P at 1.75 Å and 1 Al at 1.80 Å.", "The defect's own relaxation in HSE06 gained 0.02 eV at +1, 0.01 eV at 0 and 0.00 eV at −1."], "on DD-RSH-CAM": ["Our DFT code then relaxed the perfect cell and three of the defect's structures in DD-RSH-CAM, on the same lattice. The perfect cell's atoms moved by up to 0.01 Å, which gained 0.01 eV, and the defect's structures were given the same moves beforehand. The valence-band top and the gap of 2.46 eV are DD-RSH-CAM's by our DFT code for the crystal's own cell, whose atoms were relaxed likewise, but on a k-mesh and with its symmetry kept. That widened the gap by 0.01 eV. DD-RSH-CAM's share of exact exchange falls from 100% at short range to 13% at long range, which is the inverse of the crystal's electronic permittivity, and is half way between at 0.4 Å.", "At each structure's end our DFT code searched for a lower electronic state, with the net spin free. The atoms were held in that search, so it can miss a state that is lower only once they have moved. For the states that count it found none more than 0.03 eV lower.", "With r²SCAN, VASP also relaxed the states that are stable or nearly so in a larger supercell, of 96 atoms whose images lie 13.4 Å apart, and corrected them likewise. That changed their energies by +0.08 eV at +1, +0.06 eV at 0 and +0.03 eV at −1. DD-RSH-CAM wasn't run in that cell, and its energies at those charges are given the same changes. Any other charge takes the change of the nearest one that was repeated.", "As the Fermi level rises through the gap, the defect's charge goes from +1 to −1. (+1/−1) lies 0.65 eV above the valence-band top and 1.81 eV below the conduction-band bottom. It takes more than one electron at once (negative U), and there the charge 0 lies 0.53 eV higher by a hydrogen-like estimate.", "Counting from the valence-band top, the study from r²SCAN's energies, in HSE06's gap of 2.3 eV, has (+1/−1) at 0.47 eV. That puts (+1/−1) 1.84 eV below HSE06's conduction-band bottom.", "At a charge of −1, it has 3 Al at 2.06 Å. At a charge of +1, it has 1 P at 1.70 Å and 1 Al at 1.76 Å.", "The defect's own relaxation in DD-RSH-CAM gained 0.05 eV at +1, 0.03 eV at 0 and 0.01 eV at −1."]}, "run_times": ["HSE06 single point, with a search for lower states, in our DFT code (48 atoms): 150 s on 8 vCPUs (AMD EPYC).", "HSE06 relaxation, with a search for lower states, in our DFT code, 4 runs (48 to 49 atoms): 186 to 309 s each on 8 vCPUs (Intel Xeon).", "HSE06 band edges of the host in our DFT code, 2 runs (8 atoms): 11 to 13 s each on 16 vCPUs (AMD EPYC, Intel Xeon).", "HSE06 relaxation of the host's own cell in our DFT code (8 atoms): 13 s on 8 vCPUs (AMD EPYC).", "DD-RSH-CAM single point, with a search for lower states, in our DFT code (48 atoms): 390 s on 8 vCPUs (Intel Xeon).", "DD-RSH-CAM relaxation, with a search for lower states, in our DFT code, 4 runs (48 to 49 atoms): 116 to 560 s each on 8 vCPUs (AMD EPYC, Intel Xeon).", "DD-RSH-CAM band edges of the host in our DFT code, 2 runs (8 atoms): 14 to 20 s each on 16 vCPUs (AMD EPYC, Intel Xeon).", "DD-RSH-CAM relaxation of the host's own cell in our DFT code (8 atoms): 17 s on 8 vCPUs (AMD EPYC).", "HSE06 single point of a reference in our DFT code (2 atoms): 5 s on 8 vCPUs (AMD EPYC).", "r²SCAN single point, with a search for lower states, in our DFT code, 3 runs (48 to 49 atoms): 42 to 101 s each on 8 vCPUs (Intel Xeon).", "r²SCAN single point of a reference in our DFT code (2 atoms): 5 s on 8 vCPUs (AMD EPYC)."]}